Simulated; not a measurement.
{"formula": "Nb6Ru2Al", "space_group": "C2/m", "property": "plasma frequency and Fermi velocity", "method": {"name": "r²SCAN", "program": "The DFT code and BoltzTraP2 26.3.1", "known_error": "In our tests on 28 metals, its plasma frequencies missed the measured ones by 13% in the median and were mostly too high, most of all in the magnets Fe and FeSn, at 1.7 and 2.6 times the measured."}, "notes": ["BoltzTraP2 interpolated the bands from 2881 irreducible k-points. The sums over the Fermi surface are at 300 K, without spin–orbit coupling. The plasma frequency is Drude's, unscreened. All electrons are taken to have one mean free path λ, which isn't calculated. Correlations that make electrons heavier are left out."], "structure": {"cell": {"a": 10.153, "b": 3.214, "c": 9.633, "beta": 109.08}, "sites": [["Nb", "4i", 0.0024, 0, 0.6763], ["Nb", "4i", 0.323, 0, 0.1097], ["Nb", "4i", 0.3301, 0, 0.4408], ["Ru", "4i", 0.3383, 0, 0.7775], ["Al", "2a", 0, 0, 0]], "relaxed_in": "r²SCAN", "starting_structure": "a calculated one from the Alexandria database"}, "values": {"plasma_frequency_eV": 4.13, "rms_fermi_velocity_1e5_m_per_s": 4.39, "resistivity_times_mean_free_path_1e-16_ohm_m2": 13.5, "lowest_plasma_frequency_eV": 3.29, "highest_plasma_frequency_eV": 4.91, "resistivity_times_mean_free_path_along_best_axis_1e-16_ohm_m2": 9.58, "resistivity_times_mean_free_path_along_worst_axis_1e-16_ohm_m2": 19.6}, "ground_state": {"method": "r²SCAN", "program": "dft", "energy_above_hull_meV_per_atom": 42, "magnetic_order": "none"}, "notes_on_the_results": {"notes": ["The plasma frequency is 4.91 eV along b, 4.02 at 17° from [101] and 3.29 at 13° from [10−1], with a root mean square of 4.13. On their own k-mesh, these sums have 0.56 states per eV and atom at the Fermi level.", "The resistivity times λ is 9.58 × 10⁻¹⁶ Ω m² along b, 14.8 at 18° from the normal to the ab plane and 19.6 at 18° from a, with a harmonic mean of 13.5."]}, "run_times": {"this_property": ["r²SCAN single point with band energies, 8 runs (9 atoms, 288 k-points): from 12 s (bands at 132 k-points) to 28 s (bands at 1,440 k-points) on 16 vCPUs (AMD EPYC), summing to 2.5 min.", "BoltzTraP2, band interpolation and Boltzmann transport, 4 runs (9 atoms, 7 bands): from 5 s (132 irreducible k-points) to 49 s (2,881 irreducible k-points) on 4 vCPUs (AMD EPYC), summing to 67 s.", "Together these used 44 vCPU-minutes."]}}